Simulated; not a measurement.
{"fragment": "cyclo[CH2CH2CH2CHCH]", "formula": "C5H8", "face": "HfSi(210)", "about": "Part of a network of reactions for the thermal atomic layer deposition of HfSi on itself. The slab was cut from the crystal at rev-vdW-DF2's lattice (a = 6.878, b = 3.778, c = 5.234 Å), and is 6.0 Å thick, with its lowest 42% of atoms held and Si outermost. In rev-vdW-DF2 it had the lowest surface energy of 39 endings of 9 low-index faces that aren't polar, each in its smallest cell, at chemical potentials midway between those of the film's equilibria with its two neighbouring solids. In rev-vdW-DF2's tests of this slab with Cl, CO and an adatom, a finer k-mesh than the energies' moved an energy of adsorption by up to 0.004 eV (0.2%), a wider cell (where the site was the same) by 0.009 eV (0.5%), and more held layers by 0.07 eV (4.1%), where the percentages are of those energies' mean size.", "method": "Plane-wave PAW DFT. rev-vdW-DF2 made the structures and vibrations, from starts that learned potentials proposed, and r²SCAN+rVV10, optB88-vdW and RPBE are single points on those structures. optB88-vdW is close kin to rev-vdW-DF2, so their agreement shows little, and RPBE has no dispersion, so it binds large fragments too weakly. A star marks what is adsorbed. Each fragment is alone in its cell on a clean face, where a film that grows is crowded and rough. Energies are electronic, with no zero-point energy unless they say so. The slab is Hf24Si24, with its lowest 20 atoms held, in a cell of 1.07 nm² by 22.5 Å, with a dipole correction. Its k-mesh is 2×2 shifted for structures and 3×3 for energies, which are extrapolated from a Gaussian smearing of 0.2 eV. Each energy had a search for lower electronic states. rev-vdW-DF2's also tested for a magnet, and the other methods have spin only where it found one. Free molecules and solids were relaxed in rev-vdW-DF2 too, in cells and meshes of their own, and each method has one cutoff for them and the slab. Atoms count as bonded within 1.22 times the sum of their covalent radii plus 0.1 Å, and hollows of different stacking aren't told apart. Wavenumbers are with the slab held still, so by the reduced mass the stretch of a bond to one of its atoms is too low, by up to about half where that atom is much the lighter.", "search": "The learned potential PET-MAD relaxed 112 starts, which were made by docking it at random sites. It then tried 96 changes to the lowest. Another learned potential relaxed 144 more starts. DFT relaxed 5 of the proposed structures.", "known_errors": ["Against 9 binding energies of H, O and small molecules on Ru, Rh and Ir, derived from measurements, the mean absolute error was 0.33 eV (29% of the mean size) in rev-vdW-DF2, 0.49 (43%) in r²SCAN+rVV10, 0.33 (29%) in optB88-vdW and 0.29 (25%) in RPBE. In rev-vdW-DF2, all of them were too strong. RPBE's error is mostly that of NH₃ and two alkanes, which it binds too weakly or not at all. In rev-vdW-DF2, 7 differences between them of over 0.2 eV (0.61 on average) were 25% off, and 100% had the right sign. So rev-vdW-DF2 missed our pass mark (0.2 eV and 25%, with differences under 50% off and 85% right in sign). Trends between faces are barely tested. No measured case had a halogen, a precursor or a large ligand, or was on Mo or a compound.", "A random 75 early fragments were searched again, about three times as hard and from another seed. In rev-vdW-DF2 that found a state over 0.1 eV lower (3% of a mean formation energy) in 6 of them, by at most 0.8 eV. The larger ones among them had had about 50 to 65 starts on PET-MAD, where later ones have 112."], "adsorption_energy_eV": {"reaction": "cyclo[CH2CH2CH2CHCH](g) → cyclo[CH2CH2CH2CHCH]*", "rev-vdW-DF2": -0.96, "r²SCAN+rVV10": -1.02, "optB88-vdW": -1.01, "RPBE": -0.04, "range": "0.98 eV, 129% of their mean size (0.06 eV without RPBE)", "signs": "agree"}, "formation_energy_eV": {"reaction": "5 CH4(g) → cyclo[CH2CH2CH2CHCH]* + 6 H2(g)", "rev-vdW-DF2": 3.85, "r²SCAN+rVV10": 4.41, "optB88-vdW": 3.79, "RPBE": 5.33, "range": "1.54 eV, 35% of their mean size (0.62 eV without RPBE)", "signs": "agree"}, "desorption": {"about": "Whole, by detailed balance with an ideal gas, assuming that every collision sticks with no barrier, on 15 sites a nm². It may react sooner. The adsorbate's atoms vibrate harmonically on a rigid slab, with imaginary modes and those under 50 cm⁻¹ raised to that, which understates the entropy of what is loosely bound.", "°C": [200, 300, 400], "rev-vdW-DF2_zero_point_change_on_adsorbing_eV": 0.01, "free_energy_of_adsorption_at_10_Pa_eV": {"rev-vdW-DF2": [0.31, 0.56, 0.81], "r²SCAN+rVV10": [0.25, 0.5, 0.75], "optB88-vdW": [0.26, 0.51, 0.76]}, "log10_rate_constant_per_s": {"rev-vdW-DF2": [7.3, 8.9, 10.0], "r²SCAN+rVV10": [6.6, 8.3, 9.5], "optB88-vdW": [6.7, 8.4, 9.6], "range": [0.7, 0.6, 0.5]}, "unbound_at_this_structure_or_too_weakly_bound_for_a_rate_in": ["RPBE"]}, "in_rev-vdW-DF2": {"bonded": "C to 1 Hf", "bonds_to_the_slab_Å": {"C1–Hf(s)": [2.73]}, "own_bonds_Å": {"C1–C3": 1.36, "C3–C5": 1.51, "C5–C8": 1.54, "C1–C11": 1.51, "C8–C11": 1.54}, "bader_charge_e": -0.11, "bader_charges_e": {"C1": -0.17, "C3": -0.12, "C5": 0.03, "C8": 0.04, "C11": 0.04}, "work_function_eV": {"clean": 4.4, "with_it": 3.81}, "d_band_centre_of_the_bonded_atoms_when_clean_eV": 1.36, "largest_move_of_a_slab_atom_Å": 0.14, "wavenumbers_cm-1": "42 59 73 106 158 164 269 401 565 692 743 807 841 870 898 909 947 1003 1014 1072 1094 1167 1187 1254 1256 1270 1322 1409 1414 1427 1522 2865 2897 2897 2954 2968 3006 3042 3097", "poses_and_their_eV_above_it_on_the_structures_mesh": [["C to 1 Hf", 0.0], ["C to 1 Hf", 0.02]], "structure_Å": "C1 0.00 0.00 2.43; H2 0.98 -0.45 2.26; C3 -0.24 1.34 2.38; H4 0.51 2.10 2.16; C5 -1.59 1.67 2.95; H6 -1.44 2.10 3.96; H7 -2.16 2.41 2.37; C8 -2.29 0.30 3.03; H9 -2.85 0.13 2.09; H10 -3.01 0.22 3.86; C11 -1.14 -0.72 3.12; H12 -0.84 -0.89 4.17; H13 -1.38 -1.70 2.69; Hf(s) 0.06 0.30 -0.29"}, "run_times": ["a search for a fragment's poses with the learned potential PET-MAD (61 atoms): 487 s on 16 vCPUs (AMD EPYC).", "relaxations with a learned potential, and not DFT (61 atoms): 21 s on one shared H100.", "rev-vdW-DF2 relaxation of a slab, 6 runs (48 to 61 atoms): 69 to 520 s each on 16 vCPUs (AMD EPYC, Intel Xeon).", "rev-vdW-DF2 single point on a slab, with a search for lower electronic states, 3 runs (48 to 61 atoms): 25 to 275 s each on 16 vCPUs (Intel Xeon).", "r²SCAN+rVV10 single point on a slab, with a search for lower electronic states, 2 runs (48 to 61 atoms): 90 to 310 s each on 16 vCPUs (AMD EPYC, Intel Xeon).", "optB88-vdW single point on a slab, with a search for lower electronic states, 2 runs (48 to 61 atoms): 50 to 66 s each on 16 vCPUs (AMD EPYC).", "RPBE single point on a slab, with a search for lower electronic states, 2 runs (48 to 61 atoms): 24 to 58 s each on 16 vCPUs (AMD EPYC, Intel Xeon).", "rev-vdW-DF2 force constants of an adsorbate by finite differences in the DFT code, 3 runs (61 atoms): 270 to 500 s each on 16 vCPUs (AMD EPYC, Intel Xeon)."]}